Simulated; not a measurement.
{"formula": "Cu2WO4", "space_group": "P-1", "property": "refractive index and optical absorption", "method": {"name": "r²SCAN by independent particles, moved to HSE06's gap, without excitons, local fields, phonons or spin–orbit coupling", "program": "dft", "known_error": "In our tests on 54 crystals with direct gaps over 1.2 eV, it missed the refractive index measured below the gap by 3% on average, while Abbe numbers were about a quarter too high, and absorption near the edge was often only half the measured."}, "notes": ["If p, d or f levels of W form a band edge, spin–orbit coupling mixes them, which can brighten a weak or forbidden transition, though not one that parity forbids, and can shrink the spread between polarisations.", "The onsets share the error of HSE06's gap. In our tests on 25 oxides of early transition metals to which it gave 2 to 4 eV, HSE06 missed the measured gap, mostly an edge of absorption, by 0.4 eV on average, and was usually too wide.", "Coordinates of k are in the reciprocal axes of the conventional cell.", "The remaining notes are on the crystal's structure and ground state.", "r²SCAN binds monovalent Cu in oxides too weakly against divalent Cu and the metal, by about 0.1 eV for each Cu atom in our test against measurement. So it makes Cu₂O unstable against CuO and Cu, though the real one is stable.", "r²SCAN puts Cu's and Ag's filled d levels too high, so such a compound's gap is typically 0.8 to 1.5 eV too narrow, and can close."], "caution": "Some of these results are doubtful; see the notes after them.", "structure": {"cell": {"a": 5.861, "b": 7.891, "c": 8.141, "alpha": 110.18, "beta": 95.09, "gamma": 92.99}, "sites": [["Cu", "1a", 0, 0, 0], ["Cu", "1b", 0, 0, 0.5], ["Cu", "2i", 0.1282, 0.3616, 0.048], ["Cu", "2i", 0.1429, 0.2423, 0.3368], ["Cu", "2i", 0.2192, 0.7041, 0.4012], ["W", "2i", 0.3476, 0.638, 0.7748], ["W", "2i", 0.4913, 0.072, 0.82], ["O", "2i", 0.1342, 0.6644, 0.6026], ["O", "2i", 0.139, 0.5417, 0.8756], ["O", "2i", 0.2494, 0.0651, 0.6695], ["O", "2i", 0.28, 0.8216, 0.2472], ["O", "2i", 0.2921, 0.9226, 0.9488], ["O", "2i", 0.4196, 0.287, 0.0085], ["O", "2i", 0.4341, 0.1735, 0.2867], ["O", "2i", 0.4891, 0.4537, 0.6582]], "relaxed_in": "r²SCAN", "starting_structure": "a calculated one from the Open Quantum Materials Database"}, "values": {"refractive_index_at_long_wavelengths": 2.46, "electronic_permittivity": 6.04, "refractive_index_at_589_nm": 2.71, "refractive_index_at_589_nm_by_polarisation": {"at 52° from b": 2.59, "at 38° from a": 2.73, "at 38° from c": 2.81}, "birefringence_at_long_wavelengths": 0.178, "birefringence_at_589_nm": 0.22, "abbe_number": null, "onset_of_direct_absorption_at_1_per_μm_eV": 2.4, "onset_above_band_gap_eV": 0.05, "onset_of_direct_absorption_at_10_per_μm_eV": 2.87, "direct_absorption_at_589_nm_per_μm": 0, "efficiency_of_an_ideal_solar_cell_0.5_μm_thick_by_direct_absorption_percent": 14.4}, "ground_state": {"method": "r²SCAN", "program": "dft", "energy_above_hull_meV_per_atom": 54, "magnetic_order": "none"}, "notes_on_the_results": {"notes": ["Every transition is moved up by 1.05 eV, which makes the least direct gap 2.36 eV, as in HSE06. That is also its band gap, to within 0.02 eV.", "The transition across r²SCAN's least direct gap, at a point near k = (0.06, 0.5, −0.04), is weak: its Kane energy 2|p|²/m is 0.02 eV, as a mean over polarisations. No transition at that point up to 3.0 eV higher has a mean Kane energy of 1 eV.", "Some polarisation reaches 1 per μm at 2.37 eV, and at 2.51 eV all of them do, a spread of 0.13 eV. The first polarisation lies at 31° from c and the last at 4° from a, 76° apart.", "Up to 9 eV, the mean ε₂, smoothed, has peaks of 6.3 at 4.4 eV and 6.0 at 7.4 eV.", "The mean index rises by 0.2870 from 656 to 486 nm, for an Abbe number of 6.0, which doesn't count, since the crystal absorbs at or near those wavelengths.", "Sunlight (AM1.5G) offers 8.2 mA/cm² above the band gap of 2.35 eV, of which a film 500 nm thick on a mirror, with no reflection at its front, absorbs 7.6. With only the radiative loss of a perfect absorber with that gap, a film's efficiency would be 14.4%.", "Spin–orbit coupling, which is left out, narrows the least direct gap by 0.06 eV, and may move the onsets by as much.", "The remaining notes are on the crystal's structure and ground state.", "The crystal's relaxation began in space group P1 with 28 atoms in the primitive cell, and ended within 0.03 Å of the higher symmetry of space group P-1.", "Learned potentials relaxed some other structures of this formula and put them higher, and DFT didn't calculate them, so one may still be lower."]}, "run_times": {"this_property": ["HSE06 single point with band energies (28 atoms, 48 k-points, bands at 7 k-points): 69 s on 32 vCPUs (AMD EPYC).", "r²SCAN single point with independent-particle optics, 2 runs (28 atoms, 48 k-points): 29 s (1 k-point for the optics, 56 empty bands) and 10 min (98 empty bands) on 16 vCPUs (AMD EPYC).", "Together these used 3.5 vCPU-hours."]}}